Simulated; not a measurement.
{"material": "amorphous W₄₈Zr₃₈Al₁₄", "nominal_atomic_percent": {"Al": 14.0, "W": 48.0, "Zr": 38.0}, "how_its_cells_were_made": "The learned potential PET-MAD-S 1.6 cooled 6 melts of about 100 atoms (starting temperature 3000 to 3400 K) at 33 to 110 K/ps, with its pressure corrected to DFT's, to 45% of their starting temperature, and then to 300 K in a few ps. VASP, in r²SCAN at one k-point, without spin, then relaxed each glass's atoms and volume at 0 K. So fast a quench leaves more disorder than a real glass has, and the composition may really crystallise or unmix.", "cell": "Number 6 of 6. One cell's values scatter about the glass's.", "atoms_in_the_cell": {"Al": 14, "W": 48, "Zr": 38}, "structure": {"method": "A learned potential's quench, relaxed in r²SCAN by VASP.", "cubic_cell_side_angstrom": 12.365, "positions_angstrom": {"Al": [[3.32, 3.26, 3.75], [11.18, 3.84, 6.83], [7.56, 3.01, 9.85], [2.41, 2.53, 11.12], [0.1, 8.81, 0.09], [0.54, 1.66, 5.85], [3.95, 9.1, 11.7], [1.13, 7.5, 10.19], [5.72, 1.43, 8.25], [8.18, 4.65, 1.8], [11.01, 1.17, 7.54], [3.08, 8.63, 2.83], [3.14, 0.9, 9.18], [5.81, 8.28, 10.1]], "W": [[12.04, 11.34, 4.17], [0.51, 7.05, 5.26], [12.18, 3.44, 11.35], [8.77, 11.76, 0.85], [2.39, 6.25, 3.81], [0.01, 6.07, 2.45], [7.83, 7.2, 8.72], [11.69, 5.29, 9.27], [0.42, 11.7, 6.96], [8.21, 7.65, 11.32], [9.28, 11.56, 3.54], [9.23, 9.09, 7.25], [6.39, 4.3, 7.57], [6.65, 11.43, 2.64], [6.7, 10.03, 12.17], [10.09, 11.41, 6.01], [3.83, 6.58, 10.43], [5.62, 8.91, 2.16], [8.29, 9.32, 1.93], [7.94, 9.75, 9.6], [10.9, 6.78, 7.02], [5.91, 3.1, 2.68], [5.39, 12.06, 6.02], [6.07, 0.48, 0.46], [11.12, 0.55, 2.11], [0.41, 8.5, 2.86], [4.34, 10.21, 4.45], [4.99, 6.6, 7.98], [4.19, 4.46, 11.95], [5.15, 7.77, 4.77], [3.32, 8.59, 8.89], [12.03, 5.96, 12.1], [1.13, 1.53, 3.25], [3.13, 8.0, 6.27], [1.55, 9.62, 4.99], [4.39, 11.0, 1.11], [2.22, 12.14, 5.0], [2.84, 12.3, 11.74], [1.8, 5.0, 10.68], [6.38, 5.44, 10.2], [5.11, 1.92, 10.88], [0.76, 1.38, 0.58], [5.67, 2.6, 5.51], [11.88, 11.66, 12.13], [6.56, 3.41, 0.05], [10.99, 10.15, 1.9], [10.39, 2.88, 9.4], [7.48, 0.73, 4.79]], "Zr": [[1.74, 5.89, 7.66], [1.07, 3.02, 8.49], [7.46, 6.98, 3.26], [6.15, 6.81, 0.29], [7.91, 0.19, 10.45], [4.64, 5.58, 2.4], [3.06, 10.87, 7.35], [5.82, 9.24, 7.32], [5.1, 11.19, 10.01], [3.24, 2.01, 6.42], [8.27, 1.78, 2.26], [4.49, 0.58, 3.51], [11.11, 3.61, 1.95], [9.31, 4.91, 11.33], [10.36, 8.67, 4.49], [10.52, 11.14, 8.91], [8.98, 4.89, 8.12], [1.62, 11.18, 1.98], [9.83, 9.88, 11.69], [1.42, 10.41, 10.18], [4.43, 5.15, 5.57], [10.25, 5.43, 4.49], [10.58, 7.82, 9.83], [4.01, 3.9, 8.95], [0.29, 8.95, 7.56], [10.09, 7.21, 1.31], [0.74, 4.16, 4.69], [7.64, 6.84, 6.08], [3.74, 1.92, 1.12], [7.66, 11.57, 7.59], [2.38, 7.0, 0.58], [0.24, 0.81, 9.97], [7.42, 9.85, 4.84], [10.4, 1.84, 4.63], [1.73, 4.09, 1.37], [8.4, 2.01, 7.18], [7.75, 3.91, 4.71], [10.04, 1.71, 11.97]]}}, "density": {"method": "The volume that VASP's r²SCAN gave after the learned potential's quench.", "known_error": "Against 31 measured amorphous metals it was 3% high on average, and its root-mean-square error in a change was 9%.", "g_per_cm3": 11.1}, "resistivity": {"method": "Calculated by the Kubo–Greenwood formula, in r²SCAN without spin, by our plane-wave PAW DFT code, at 500 eV on a shifted 3×3×3 mesh. The formula's delta function is broadened to a half-width of 0.1 eV at 1/e of its height. The conductivity is averaged over the axes. The structure is VASP's relaxed one, with no thermal motion, so the temperature enters only by the Fermi function. Spin–orbit coupling, localisation beyond the cell, and a real sample's impurities, voids and surfaces are left out.", "known_error": "It narrowly missed our bar on 93 measured amorphous metals with under 40% of Mn, Fe and Co. It was about 10% low on average, and the root-mean-square error of the logarithm was 26% (32% among films), against 53% for one constant. By a split made afterwards, the 71 that are based on transition metals give 21% against 28%, with 83% of clearly different pairs in the right order, where our bar is 85%. All ten that measure over 300 µΩ cm came out at 0.4 to 0.7 of that. Only one of the 93 held nitrogen, and none was a boride or phosphide of an early transition metal.", "at_300_k_microohm_cm": 156.0, "at_other_broadenings_microohm_cm": {"0.05 eV": 157.0, "0.2 eV": 152.0, "0.4 eV": 149.0}, "notes_on_the_results": {"cautions": ["Among the checked alloys that were calculated at 100 to 200 µΩ cm, one constant did as well as this method (22%), so a small difference from another such alloy may not be real."]}}, "density_of_states": {"method": "Our sums over the same levels, in r²SCAN without spin, by our plane-wave PAW DFT code, each broadened by exp(−x²/s²) with s = 0.15 eV, and counting both spins.", "known_error": "It wasn't checked against measurements. A measured Sommerfeld coefficient is larger than the bare one, by the electrons' coupling to vibrations and spins.", "at_the_fermi_level_per_ev_and_atom": 0.77}, "run_times": ["r²SCAN ground state and Kubo–Greenwood sums in our DFT code (100 atoms): 285 s on 16 vCPUs (AMD EPYC)."]}